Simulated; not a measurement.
{"formula": "Ni5P6TeO24", "space_group": "R3", "property": "orbital make-up of the electronic states", "method": {"name": "r²SCAN+U (U = 2.4 eV on Ni), with Löwdin's projections of the states", "program": "our DFT code", "known_error": "In our tests on eleven compounds of Cr to Ni, VASP's U, which acts on other orbitals than our DFT code's, gave the d states 1 to 9 points more of the valence edge, in one made the lowest empty state another band's, and moved the d states' centre up by up to 0.4 eV and the anion's p down by up to 0.6 in the five where those were compared, while another choice of orbitals often changes a share by 10 to 60% of itself."}, "notes": ["Our DFT code projects the states on free atoms' orbitals, made orthogonal by Löwdin's method, and our own script averages over energy, so counts and shares are approximate.", "A shell's centre is the mean energy of the middle 80% of its filled states, over all its element's atoms, and its marks are the means around their 10% and 90% points. Its count includes its share of the bonds, so a formally empty shell has one too.", "Energies are from the valence-band top, and states are counted down to −12 eV, or −17 for Te 5s. A shell may have gaps between its marks, so its centre is a mean and needn't be a level. Weight in a distant band can pull a mark far out, and the centre too.", "The U lowers the filled states of the shell that it acts on and raises the empty ones, so these figures depend on its size.", "The shares of the highest filled and the lowest empty state are means over any states that are degenerate with them. Those within 0.3 eV can differ, since a flatter band nearby can outweigh that state.", "The rest of the states lies in shells that aren't named, such as most elements' outer s, or in no orbital, as between the atoms. Most metals' empty p shells aren't projected on, so their neighbours' counts and shares take in part of that weight.", "These states are calculated without spin–orbit coupling, which would split Te 5p.", "The remaining notes are on the crystal's structure and ground state.", "In our tests on oxides of divalent Mn or Ni, the gap in r²SCAN with a U was mostly too narrow, by up to 1.8 eV.", "r²SCAN+U can choose the wrong magnetic order, or give one to a crystal that really has none."], "caution": "Some of these results are doubtful; see the notes after them.", "values": {"filled_shells": {"Ni 3d": {"electrons_per_atom": 8.1, "centre_eV": -2.82, "lower_mark_eV": -5.6, "upper_mark_eV": -0.9}, "P 3p": {"electrons_per_atom": 1.0, "centre_eV": -5.33, "lower_mark_eV": -8.0, "upper_mark_eV": -2.1}, "Te 5s": {"electrons_per_atom": 0.7, "centre_eV": -12.14, "lower_mark_eV": -13.1, "upper_mark_eV": -4.7}, "Te 5p": {"electrons_per_atom": 1.3, "centre_eV": -8.4, "lower_mark_eV": -10.1, "upper_mark_eV": -4.0}, "O 2p": {"electrons_per_atom": 5.0, "centre_eV": -3.35, "lower_mark_eV": -7.2, "upper_mark_eV": -0.7}}, "shares_within_0.3_eV_of_the_valence_band_top_percent": {"O 2p": 75, "Ni 3d": 23, "P 3p": 1, "the rest": 2}, "shares_within_0.3_eV_of_the_conduction_band_bottom_percent": {"O 2p": 75, "Ni 3d": 22, "the rest": 2}, "shares_of_the_highest_filled_state_percent": {"O 2p": 74, "Ni 3d": 24, "P 3p": 1, "the rest": 2}, "shares_of_the_lowest_empty_state_percent": {"O 2p": 77, "Ni 3d": 20, "P 3p": 1, "the rest": 3}}, "structure": {"cell": {"a": 8.508, "c": 20.434}, "sites": [["Ni", "3a", 0, 0, 0], ["Ni", "3a", 0, 0, 0.1351], ["Ni", "3a", 0, 0, 0.3556], ["Ni", "3a", 0, 0, 0.496], ["Ni", "3a", 0, 0, 0.6374], ["P", "9b", 0.008, 0.7122, 0.2437], ["P", "9b", 0.0395, 0.3688, 0.4093], ["Te", "3a", 0, 0, 0.8526], ["O", "9b", 0.0086, 0.8006, 0.1804], ["O", "9b", -0.0076, 0.7973, 0.3051], ["O", "9b", -0.0024, 0.8273, 0.5711], ["O", "9b", 0.0166, 0.8404, 0.917], ["O", "9b", 0.1336, 0.4763, 0.4758], ["O", "9b", 0.1537, 0.4929, 0.0915], ["O", "9b", 0.169, 0.4569, 0.3537], ["O", "9b", 0.1756, 0.47, 0.7329]], "relaxed_in": "r²SCAN+U (U = 2.4 eV on Ni)", "starting_structure": "a calculated one from the Alexandria database"}, "ground_state": {"method": "r²SCAN+U", "program": "our DFT code", "energy_above_hull_meV_per_atom": 111, "magnetic_order": "antiferromagnetic"}, "notes_on_the_results": {"notes": ["What a shell has below the lowest energy that is counted, as in the 2s bands of N, O and F, is left out, so its count can be short. That limit may run through a band here, so the marks and centres of Te 5p may depend on it.", "The remaining notes are on the crystal's structure and ground state.", "The electrons with a U may settle in several states, and this is the lowest that a search found in this cell.", "The ground state's band edges weren't searched for again with spin–orbit coupling, so its gap with that may be too wide."]}, "run_times": {"this_property": ["Our DFT code, r²SCAN+U single point with density of states (72 atoms, 4×4×4 k-mesh, 8×8×8 k-mesh for the density of states, spin-polarised): 16 min on 16 vCPUs (AMD EPYC)."]}}